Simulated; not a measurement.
{"formula": "HoAgS2", "space_group": "P4_12_12", "property": "relaxed structure and formation energy", "method": {"name": "r²SCAN", "program": "our DFT code", "known_error": "On compounds of trivalent lanthanides with 4f in the core in our tests, it missed measured volumes by 1.5% and five formation enthalpies by 0.1 eV per atom on average. Its competing phases and elements may have used any of our builds. Put on one zero, their energies agreed within 0.13 meV per atom in nine of ten, but about one magnetic run in fifty ended in another state."}, "notes": ["The hull is built from a list of measured and predicted phases of these elements, in the same method. Most of those were relaxed by a learned potential and then loosely by DFT, which in a few left the potential's cell as it was.", "A label such as S1 counts that element's sites, in the structure's order.", "Ho is calculated as trivalent, with its 4f electrons held in the core, so their moment and levels are left out. Its PAW file is pslibrary's, regenerated with an added f projector that was set by agreement with VASP.", "Holding 4f in the core leaves false steps in formation energy from one lanthanide to the next. The energy above the hull mostly cancels these steps. A frozen 4f shell overstates the lanthanides' contraction. In our r²SCAN tests against measured cells, insulators' volumes were typically 2% too large with Pr or Nd and 1 to 2% too small with Dy to Tm, against 0.5% too large with Y, La or Lu.", "r²SCAN puts Cu's and Ag's filled d levels too high, so such a compound's gap is typically 0.6 to 1.1 eV too narrow, and can close."], "structure": {"cell": {"a": 7.6, "c": 12.378}, "sites": [["Ag", "8b", 0.0165, 0.2612, 0.1863], ["Ho", "8b", 0.001, 0.2502, 0.628], ["S", "8b", 0.0187, 0.2312, 0.8492], ["S", "8b", 0.0226, 0.2722, 0.4074]], "relaxed_in": "r²SCAN", "before_relaxation": {"source": "a measured one from the Crystallography Open Database", "space_group": "P2_1", "cell": {"a": 7.633, "b": 7.637, "c": 11.958, "beta": 90.07}, "sites": [["Ag", "2a", 0, 0, 0.238], ["Ag", "2a", 0.2458, 0.25, 0.985], ["Ag", "2a", 0.249, 0.747, 0.486], ["Ag", "2a", 0.499, 0.504, 0.255], ["Ho", "2a", 0.0017, 0.4951, 0.2519], ["Ho", "2a", 0.2484, 0.7418, 0.9965], ["Ho", "2a", 0.2522, 0.241, 0.4961], ["Ho", "2a", 0.4983, 0.4885, 0.7517], ["S", "2a", 0.0207, 0.515, 0.4795], ["S", "2a", 0.0218, 0.016, 0.9762], ["S", "2a", 0.229, 0.753, 0.2225], ["S", "2a", 0.243, 0.736, 0.7667], ["S", "2a", 0.261, 0.253, 0.2684], ["S", "2a", 0.262, 0.228, 0.7233], ["S", "2a", 0.4782, 0.971, 0.4763], ["S", "2a", 0.4791, 0.469, 0.9787]]}}, "values": {"formation_energy_eV_per_atom": -1.562, "energy_above_hull_meV_per_atom": 0, "band_gap_eV": 2.04, "gap_is_direct": false, "least_direct_gap_eV": 2.05, "density_g_per_cm3": 6.26, "volume_Å3_per_atom": 22.34, "magnetic_order_without_4f_moments": "none", "dimensions_of_bonding": 3, "is_polar": false, "nearest_neighbours_Å": {"Ag–S": 2.5, "Ho–S": 2.71}, "neighbours": {"Ag": "5 S at 2.50 to 3.29 Å", "Ho": "6 S at 2.71 to 2.74 Å [HoS₆ octahedron, angles 80 to 102°]", "S1": "2 Ag at 2.50 and 2.94 Å and 3 Ho (1 at 2.71, 1 at 2.72 and 1 at 2.74 Å)", "S2": "3 Ag (1 at 2.51, 1 at 2.74 and 1 at 3.29 Å) and 3 Ho (1 at 2.72, 1 at 2.73 and 1 at 2.74 Å)"}, "shortest_distances_of_other_pairs_Å": {"Ag–Ag": 3.38, "Ag–Ho": 3.51}, "lowest_mixture_of_other_formulas": [{"formula": "Ho2S3", "space_group": "Ia-3", "share_of_atoms": 0.625, "formation_energy_eV_per_atom": -2.411, "structure_is_by_analogy": true}, {"formula": "Ag2S", "space_group": "Cmcm", "share_of_atoms": 0.375, "formation_energy_eV_per_atom": -0.125, "structure_is_from": "the Materials Project"}], "energy_above_that_mixture_meV_per_atom": -8}, "measured": ["The calculation began from the structure of COD 1509380 (doi:10.1016/0925-8388(92)90247-7).", "Measured on HoAgS2 (P21): volume 21.78 Å³/atom (diffraction)."], "notes_on_the_results": {"notes": ["DFT reaches this structure both by itself and after a learned potential has taken the relaxation's first steps. No distortion of lower symmetry was looked for, except any that an order of spins or orbitals brings, so the crystal may be unstable against one.", "The crystal's relaxation began in space group P2_1 with 32 atoms in the primitive cell, and ended within 0.03 Å of the higher symmetry of space group P4_12_12.", "Through its 5 S, Ag shares edges with 1 Ag and 6 Ho, and corners with 6 Ag (Ag–S–Ag 100 to 168°) and 3 Ho. Through its 6 S, Ho shares edges with 6 Ag and 4 Ho, and corners with 3 Ag and 4 Ho (Ho–S–Ho 160 to 164°).", "The formation energy is relative to fcc Ag, hcp Ho (taken without spin, though weak 5d moments would lower that metal by about 20 meV per atom in r²SCAN with 4f frozen) and orthorhombic S₈.", "Another structure of this formula, one built by analogy with a form of HoAgTe₂, in space group P-42_1m, lies 4 meV per atom below the crystal, which counts as a tie, and its volume is about 4% smaller.", "The relaxed crystal is itself among the listed phases, and the Materials Project or the COD lists a sample in that entry's space group, which needn't be the relaxed crystal's.", "No moments survive from a start with parallel spins.", "The band gap is indirect, from a point near k = (0.05, 0, 0.17) to Γ. At their nearest, the two edges' k-points lie 0.10 Å⁻¹ apart. The least direct gap lies at Γ. Here k is in the reciprocal axes of the conventional cell."]}, "run_times": {"relaxation_and_ground_state": ["The learned potential PET-OMat, first guess at the structure, which DFT may not use (32 atoms): 11 s on 4 vCPUs (AMD EPYC).", "Our DFT code, r²SCAN single point, 2 runs (32 atoms, 18 k-points, spin-polarised): 19 to 24 s each on 16 vCPUs (AMD EPYC).", "Our DFT code, r²SCAN relaxation, 3 runs (32 atoms): from 21 s (8 k-points, 7 steps) to 52 s (60 k-points, 2 steps) on 16 vCPUs (AMD EPYC), summing to 1.8 min.", "Our DFT code, r²SCAN single point with band energies, 4 runs (32 atoms, 18 k-points): from 16 s (bands at 11 k-points) to 30 s (bands at 42 k-points) on 16 vCPUs (AMD EPYC), summing to 88 s.", "Together these used 64 vCPU-minutes."]}}